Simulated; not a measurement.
{"material": "Ti₃Sb on Si(001)", "family": "metallic compounds on silicon and germanium", "design": {"semiconductor": "Si", "face": "(001)", "contact": "Ti3Sb"}, "name": "Ti₃Sb on Si(001)", "semiconductor": "Si", "semiconductor_face": "(001)", "contact": "Ti3Sb", "contact_structure": "relaxed from COD 1531827", "contact_space_group": "Pm-3n", "spin": "none, so any magnetic order is left out", "terminating_element": null, "segregated_element": null, "method": "Periodic cells of alternating semiconductor and contact, each with two interfaces and its own orientation of the contact, which takes the strain. The learned potential PET-MAD chose each cell's endings and arrangement. Our DFT code then relaxed all but the semiconductor's middle in r²SCAN (PAW, 480 eV). A barrier joins r²SCAN's Fermi level to the bulk's HSE06 band edges through the electrostatic potential in that middle, with spin–orbit coupling in the valence edge. It and the interface energy are means of the cell's two interfaces. The interface energy is against the bulk semiconductor and the strained contact, whose strain energy is the learned potential's, at the chemical potentials given, which are in the middle of any range that is left free, and against the pure element for any added atoms. That with no reservoir has each cell at the potentials that favour it least, of those that the two crystals allow. A relaxation has settled once its forces are under 0.12 eV/Å and the next step promises under 0.03 eV, or once they are under 0.35 eV/Å and two steps have gained under 0.03 eV.", "check_against_measurements": {"summary": "This method failed its comparison with measurements on such contacts. Against published barriers of 12 compound contacts on Si and Ge, half of them sputtered nitrides and most with one reading, it was 0.30 eV off (root mean square). The difference between two contacts was 0.36 eV off, which is worse than the 0.26 eV of predicting none, and had the right sign in only 7 of 18 pairs that differ by 0.2 eV or more. Three of the nitrides, including the worst miss, had an amorphous layer at the interface, which the calculation lacks, but it fails without them too. SiGe and interface energies are unchecked. So these values are this method's, and aren't known to be a real contact's.", "properties": {}}, "notes": ["every interface is clean and at 0 K; the search lets the outer 3 to 4 Å of each crystal mix, which for a reactive metal can take up most or all of the contact, as that may be only 11 Å thick", "the search is short and can miss the lowest arrangement, and the barriers have no image lowering or band bending", "the k-mesh is shifted to leave out the zone's centre, so states at a band's very edge aren't sampled; a negative barrier means that the Fermi level lies in the band, and its size is rough", "VASP supplied the band edges' small steps from the k-mesh to the true extrema, and the spin–orbit shift"], "caution": "Some of these results are doubtful; see the notes after them.", "electron_barrier_eV": 0.29, "hole_barrier_eV": 0.83, "hse06_band_gap_eV": 1.12, "interface_energy_J_per_m2": 0.17, "interface_energy_with_no_reservoir_J_per_m2": 0.48, "values_are": "means over the cells", "cells_without_a_result": 0, "barrier_standard_error_eV": 0.11, "barrier_standard_error_is": "from the difference between a cell's two interfaces", "chemical_potentials_against_the_elements_eV": {"Si": 0.0, "Ti": -0.29, "Sb": -0.87}, "cells": [{"contact_face": "(210)", "contact_strains_percent": [4.6, -6.5], "area_angstrom2": 59.2, "formula": "Sb9Si71Ti37", "electron_barrier_eV": 0.34, "hole_barrier_eV": 0.78, "interface_energy_J_per_m2": 0.11, "rough_electron_barriers_at_the_semiconductors_upper_and_lower_faces_from_the_field_in_its_middle_eV": [0.13, 0.56], "depth_of_the_deepest_atom_whose_bonding_differs_from_the_bulks_angstrom": 4.1, "k_mesh": [6, 4, 1], "largest_force_eV_per_angstrom": 0.086, "relaxation_settled": true, "thickest_mixed_layer_angstrom": 2.3, "contact_atoms": 46, "contact_atoms_over_3.6_angstrom_from_the_semiconductors": 23, "structure_from_the_learned_potential": {"lattice_angstrom": [[3.846, 3.846, 0.0], [-7.693, 7.693, 0.0], [0.941, -4.546, 36.498]], "species": ["Ti", "Sb", "Ti", "Ti", "Ti", "Ti", "Ti", "Si", "Ti", "Ti", "Si", "Ti", "Si", "Ti", "Ti", "Si", "Si", "Si", "Si", "Si", "Si", "Si", "Si", "Si", "Si", "Si", "Si", "Si", "Si", "Si", "Si", "Si", "Si", "Si", "Si", "Si", "Si", "Si", "Si", "Si", "Si", "Si", "Si", "Si", "Si", "Si", "Si", "Si", "Si", "Si", "Si", "Si", "Si", "Si", "Si", "Si", "Si", "Si", "Si", "Si", "Si", "Si", "Si", "Si", "Si", "Si", "Si", "Si", "Si", "Si", "Si", "Si", "Si", "Si", "Si", "Si", "Si", "Ti", "Si", "Ti", "Si", "Si", "Si", "Si", "Si", "Ti", "Ti", "Ti", "Ti", "Ti", "Sb", "Ti", "Sb", "Ti", "Sb", "Ti", "Ti", "Ti", "Ti", "Ti", "Sb", "Ti", "Ti", "Ti", "Ti", "Sb", "Ti", "Ti", "Sb", "Ti", "Ti", "Ti", "Ti", "Sb", "Ti", "Ti", "Sb"], "cartesian_positions_angstrom": [[-1.709, 5.837, -15.122], [-2.84, 3.111, -14.503], [-0.905, 1.136, -14.383], [-4.81, 5.159, -14.403], [-3.779, 9.813, -14.364], [-5.741, 7.874, -14.273], [-0.178, 4.326, -13.931], [-3.056, 7.434, -13.587], [1.31, 2.627, -12.504], [-2.669, 5.045, -12.49], [-7.632, 7.731, -12.397], [-0.755, 6.994, -12.252], [-4.535, 8.699, -12.055], [-1.847, 2.007, -11.813], [-5.786, 5.783, -11.816], [-0.361, 4.353, -11.468], [-3.028, 7.164, -11.074], [0.077, 1.392, -10.168], [-3.847, 4.867, -10.17], [-3.844, 10.466, -10.153], [-0.053, 6.134, -9.922], [-5.746, 5.759, -8.963], [-5.721, 9.688, -8.897], [-1.848, 1.955, -8.844], [-2.031, 5.692, -8.753], [-5.677, 7.701, -7.571], [-2.024, 7.706, -7.516], [1.894, 3.871, -7.486], [-1.882, 3.818, -7.4], [0.038, -0.001, -6.184], [0.026, 3.851, -6.076], [-0.041, 7.68, -6.154], [-3.862, 7.7, -6.095], [0.0, 1.923, -4.76], [0.0, 5.77, -4.76], [-3.846, 5.77, -4.76], [-3.846, 9.616, -4.76], [-5.77, 5.77, -3.4], [1.923, 1.923, -3.4], [-1.923, 1.923, -3.4], [-1.923, 5.77, -3.4], [-5.77, 7.693, -2.04], [1.923, 3.846, -2.04], [-1.923, 3.846, -2.04], [-1.923, 7.693, -2.04], [0.0, 7.693, -0.68], [-3.846, 7.693, -0.68], [0.0, 0.0, -0.68], [0.0, 3.846, -0.68], [-3.846, 5.77, 0.68], [-3.846, 9.616, 0.68], [0.0, 1.923, 0.68], [0.0, 5.77, 0.68], [-1.923, 1.923, 2.04], [-1.923, 5.77, 2.04], [-1.923, 9.616, 2.04], [-5.77, 9.616, 2.04], [-1.923, 3.846, 3.4], [-1.923, 7.693, 3.4], [-5.77, 7.693, 3.4], [1.923, 3.846, 3.4], [0.0, 0.0, 4.76], [0.0, 3.846, 4.76], [-3.846, 3.846, 4.76], [-3.846, 7.693, 4.76], [0.017, 1.927, 6.072], [0.034, 5.768, 6.154], [-3.871, 5.767, 6.144], [-3.857, 9.612, 6.107], [1.898, 1.987, 7.419], [2.014, 5.631, 7.468], [-1.973, 9.618, 7.513], [-1.913, 5.736, 7.507], [-5.914, 7.788, 8.742], [-1.647, 3.741, 8.735], [-1.949, 7.688, 8.917], [2.056, 3.729, 9.006], [0.288, 5.864, 9.434], [-4.079, 7.815, 10.154], [-2.75, 5.402, 10.32], [-3.966, 10.271, 10.411], [-0.011, 3.486, 10.428], [0.921, 0.855, 10.826], [-0.759, 7.499, 10.966], [-2.269, 2.988, 11.741], [-5.424, 6.167, 11.749], [2.181, 4.207, 11.733], [-0.652, 5.206, 12.34], [-4.774, 8.977, 12.457], [0.141, 2.346, 12.698], [-2.796, 7.054, 12.824], [-3.918, 4.469, 13.275], [-7.07, 7.453, 13.776], [-2.321, 2.85, 14.334], [0.325, 4.08, 14.945], [-2.604, 8.844, 14.972], [-5.471, 9.718, 14.926], [-4.544, 6.948, 14.994], [-1.606, 6.012, 15.032], [-0.811, 1.422, 15.58], [-3.896, 4.426, 16.145], [-6.951, 7.458, 16.655], [-2.31, 6.68, 17.373], [0.524, 5.748, 17.322], [-1.368, 3.852, 17.335], [-4.293, 8.632, 17.322], [1.442, 2.911, 17.305], [-5.459, 5.957, 17.978], [-0.79, 1.308, 18.486], [-3.839, 4.369, 19.066], [0.8, 3.568, 19.613], [-4.042, 10.305, 19.677], [-5.955, 8.391, 19.698], [-1.162, 5.545, 19.73], [-3.151, 7.485, 19.694], [-2.351, 2.887, 20.323], [-5.38, 5.845, 20.944]]}, "structure_relaxed_in_r2scan": {"lattice_angstrom": [[3.846, 3.846, 0.0], [-7.693, 7.693, 0.0], [0.937, -4.512, 36.559]], "species": ["Ti", "Sb", "Ti", "Ti", "Ti", "Ti", "Ti", "Si", "Ti", "Ti", "Si", "Ti", "Si", "Ti", "Ti", "Si", "Si", "Si", "Si", "Si", "Si", "Si", "Si", "Si", "Si", "Si", "Si", "Si", "Si", "Si", "Si", "Si", "Si", "Si", "Si", "Si", "Si", "Si", "Si", "Si", "Si", "Si", "Si", "Si", "Si", "Si", "Si", "Si", "Si", "Si", "Si", "Si", "Si", "Si", "Si", "Si", "Si", "Si", "Si", "Si", "Si", "Si", "Si", "Si", "Si", "Si", "Si", "Si", "Si", "Si", "Si", "Si", "Si", "Si", "Si", "Si", "Si", "Ti", "Si", "Ti", "Si", "Si", "Si", "Si", "Si", "Ti", "Ti", "Ti", "Ti", "Ti", "Sb", "Ti", "Sb", "Ti", "Sb", "Ti", "Ti", "Ti", "Ti", "Ti", "Sb", "Ti", "Ti", "Ti", "Ti", "Sb", "Ti", "Ti", "Sb", "Ti", "Ti", "Ti", "Ti", "Sb", "Ti", "Ti", "Sb"], "cartesian_positions_angstrom": [[-1.735, 5.835, -15.134], [-2.858, 3.098, -14.516], [-0.901, 1.15, -14.374], [-4.778, 5.193, -14.414], [-3.782, 9.809, -14.412], [-5.774, 7.871, -14.274], [-0.177, 4.288, -13.94], [-3.015, 7.474, -13.605], [1.288, 2.596, -12.462], [-2.671, 5.057, -12.507], [-7.668, 7.645, -12.412], [-0.767, 7.007, -12.243], [-4.492, 8.763, -12.085], [-1.844, 2.009, -11.784], [-5.797, 5.762, -11.818], [-0.353, 4.384, -11.476], [-3.042, 7.188, -11.081], [0.076, 1.402, -10.134], [-3.858, 4.824, -10.186], [-3.87, 10.524, -10.146], [-0.067, 6.135, -9.898], [-5.746, 5.73, -8.982], [-5.718, 9.691, -8.866], [-1.865, 1.953, -8.809], [-2.059, 5.67, -8.764], [-5.683, 7.679, -7.575], [-2.02, 7.687, -7.516], [1.897, 3.869, -7.461], [-1.894, 3.819, -7.382], [0.04, 0.001, -6.176], [0.018, 3.853, -6.066], [-0.052, 7.678, -6.14], [-3.864, 7.696, -6.099], [0.0, 1.923, -4.76], [0.0, 5.77, -4.76], [-3.846, 5.77, -4.76], [-3.846, 9.616, -4.76], [-5.77, 5.77, -3.4], [1.923, 1.923, -3.4], [-1.923, 1.923, -3.4], [-1.923, 5.77, -3.4], [-5.77, 7.693, -2.04], [1.923, 3.846, -2.04], [-1.923, 3.846, -2.04], [-1.923, 7.693, -2.04], [0.0, 7.693, -0.68], [-3.846, 7.693, -0.68], [0.0, 0.0, -0.68], [0.0, 3.846, -0.68], [-3.846, 5.77, 0.68], [-3.846, 9.616, 0.68], [0.0, 1.923, 0.68], [0.0, 5.77, 0.68], [-1.923, 1.923, 2.04], [-1.923, 5.77, 2.04], [-1.923, 9.616, 2.04], [-5.77, 9.616, 2.04], [-1.923, 3.846, 3.4], [-1.923, 7.693, 3.4], [-5.77, 7.693, 3.4], [1.923, 3.846, 3.4], [0.0, 0.0, 4.76], [0.0, 3.846, 4.76], [-3.846, 3.846, 4.76], [-3.846, 7.693, 4.76], [0.038, 1.929, 6.064], [0.03, 5.774, 6.157], [-3.867, 5.774, 6.147], [-3.841, 9.614, 6.1], [1.917, 2.018, 7.415], [2.034, 5.614, 7.455], [-1.972, 9.608, 7.525], [-1.925, 5.786, 7.525], [-5.966, 7.802, 8.677], [-1.625, 3.76, 8.671], [-1.98, 7.723, 9.001], [2.019, 3.714, 9.057], [0.342, 5.899, 9.446], [-4.174, 7.689, 10.146], [-2.678, 5.384, 10.31], [-4.028, 10.133, 10.494], [-0.106, 3.579, 10.46], [0.96, 0.627, 10.84], [-0.7, 7.513, 10.981], [-2.253, 2.962, 11.756], [-5.417, 6.067, 11.826], [2.114, 4.144, 11.74], [-0.66, 5.218, 12.365], [-4.81, 8.847, 12.528], [0.163, 2.269, 12.623], [-2.774, 7.025, 12.849], [-3.901, 4.425, 13.329], [-7.1, 7.377, 13.8], [-2.282, 2.872, 14.34], [0.367, 4.072, 14.889], [-2.574, 8.779, 15.03], [-5.503, 9.636, 14.907], [-4.54, 6.918, 15.042], [-1.584, 5.984, 15.06], [-0.808, 1.411, 15.571], [-3.881, 4.414, 16.21], [-6.949, 7.475, 16.649], [-2.299, 6.687, 17.408], [0.528, 5.714, 17.336], [-1.314, 3.856, 17.321], [-4.292, 8.621, 17.353], [1.486, 2.941, 17.297], [-5.46, 5.949, 18.046], [-0.778, 1.324, 18.507], [-3.817, 4.358, 19.12], [0.804, 3.569, 19.645], [-4.051, 10.312, 19.701], [-5.949, 8.412, 19.726], [-1.151, 5.549, 19.76], [-3.162, 7.502, 19.77], [-2.345, 2.884, 20.355], [-5.377, 5.865, 20.978]]}}, {"contact_face": "(100)", "contact_strains_percent": [4.6, 4.6], "area_angstrom2": 59.2, "formula": "Sb10Si72Ti36", "electron_barrier_eV": 0.24, "hole_barrier_eV": 0.88, "interface_energy_J_per_m2": 0.23, "depth_of_the_deepest_atom_whose_bonding_differs_from_the_bulks_angstrom": 4.0, "k_mesh": [4, 4, 1], "largest_force_eV_per_angstrom": 0.091, "relaxation_settled": true, "thickest_mixed_layer_angstrom": 0.3, "contact_atoms": 46, "contact_atoms_over_3.6_angstrom_from_the_semiconductors": 26, "structure_from_the_learned_potential": {"lattice_angstrom": [[7.693, 0.0, 0.0], [0.0, 7.693, 0.0], [-0.708, 1.935, 38.329]], "species": ["Ti", "Ti", "Sb", "Sb", "Ti", "Ti", "Ti", "Ti", "Ti", "Ti", "Si", "Si", "Si", "Si", "Ti", "Ti", "Si", "Si", "Si", "Si", "Si", "Si", "Si", "Si", "Si", "Si", "Si", "Si", "Si", "Si", "Si", "Si", "Si", "Si", "Si", "Si", "Si", "Si", "Si", "Si", "Si", "Si", "Si", "Si", "Si", "Si", "Si", "Si", "Si", "Si", "Si", "Si", "Si", "Si", "Si", "Si", "Si", "Si", "Si", "Si", "Si", "Si", "Si", "Si", "Si", "Si", "Si", "Si", "Si", "Si", "Si", "Si", "Si", "Si", "Si", "Si", "Si", "Si", "Si", "Si", "Ti", "Ti", "Si", "Si", "Si", "Si", "Ti", "Ti", "Ti", "Ti", "Ti", "Ti", "Sb", "Sb", "Ti", "Ti", "Ti", "Ti", "Sb", "Sb", "Ti", "Ti", "Ti", "Ti", "Sb", "Sb", "Ti", "Ti", "Ti", "Ti", "Ti", "Ti", "Ti", "Ti", "Sb", "Sb", "Ti", "Ti"], "cartesian_positions_angstrom": [[1.308, 2.924, -13.977], [5.155, 6.771, -13.977], [6.923, 4.713, -12.923], [3.076, 0.866, -12.923], [2.231, 5.74, -12.681], [6.077, 1.894, -12.681], [4.126, 3.767, -12.545], [0.279, 7.613, -12.545], [5.38, 6.924, -11.291], [1.533, 3.077, -11.291], [4.192, 1.85, -10.581], [0.345, 5.696, -10.581], [3.564, 5.224, -10.453], [7.41, 1.378, -10.453], [6.044, 3.82, -10.331], [2.198, 7.666, -10.331], [5.657, 5.847, -8.941], [1.811, 2.0, -8.941], [1.928, 5.673, -8.775], [5.775, 1.827, -8.775], [5.802, 3.879, -7.536], [1.955, 0.032, -7.536], [5.742, 7.644, -7.421], [1.896, 3.797, -7.421], [3.871, 3.842, -6.148], [3.823, 0.005, -6.101], [-0.024, 3.852, -6.101], [0.024, -0.004, -6.148], [3.846, 5.77, -4.76], [3.846, 1.923, -4.76], [0.0, 5.77, -4.76], [0.0, 1.923, -4.76], [5.77, 1.923, -3.4], [5.77, 5.77, -3.4], [1.923, 1.923, -3.4], [1.923, 5.77, -3.4], [5.77, 3.846, -2.04], [5.77, 7.693, -2.04], [1.923, 3.846, -2.04], [1.923, 7.693, -2.04], [0.0, 0.0, -0.68], [0.0, 3.846, -0.68], [3.846, 0.0, -0.68], [3.846, 3.846, -0.68], [0.0, 1.923, 0.68], [0.0, 5.77, 0.68], [3.846, 1.923, 0.68], [3.846, 5.77, 0.68], [1.923, 5.77, 2.04], [1.923, 1.923, 2.04], [5.77, 5.77, 2.04], [5.77, 1.923, 2.04], [1.923, 7.693, 3.4], [1.923, 3.846, 3.4], [5.77, 7.693, 3.4], [5.77, 3.846, 3.4], [3.846, 3.846, 4.76], [3.846, 0.0, 4.76], [0.0, 3.846, 4.76], [0.0, 0.0, 4.76], [3.844, 5.773, 6.115], [3.847, 1.918, 6.128], [7.691, 5.765, 6.128], [7.687, 1.926, 6.115], [5.777, 1.927, 7.489], [1.91, 1.902, 7.478], [5.756, 5.749, 7.48], [1.931, 5.773, 7.486], [5.79, 7.68, 8.816], [1.944, 3.833, 8.815], [1.895, 7.688, 8.875], [5.741, 3.843, 8.876], [3.873, 0.044, 10.142], [0.027, 3.89, 10.141], [3.808, 3.799, 10.253], [7.655, 7.646, 10.252], [3.865, 5.85, 11.48], [0.019, 2.004, 11.48], [3.936, 1.834, 11.665], [0.09, 5.68, 11.664], [3.611, 3.863, 13.055], [7.458, 0.017, 13.055], [2.24, 6.305, 13.17], [6.086, 2.459, 13.17], [5.455, 5.839, 13.28], [1.608, 1.992, 13.28], [4.299, 0.733, 14.008], [0.452, 4.579, 14.007], [5.541, 3.904, 15.261], [1.695, 0.057, 15.261], [7.432, 1.927, 15.392], [3.586, 5.774, 15.392], [6.596, 6.792, 15.634], [2.749, 2.945, 15.634], [4.517, 0.891, 16.69], [0.67, 4.737, 16.689], [3.544, 3.937, 18.082], [7.39, 0.09, 18.082], [6.392, 2.913, 17.937], [2.546, 6.759, 17.937], [1.572, 1.973, 17.993], [5.418, 5.82, 17.993], [0.664, 4.814, 19.256], [4.511, 0.968, 19.256], [2.56, 2.871, 20.519], [6.406, 6.718, 20.519], [1.573, 0.007, 20.533], [5.419, 3.853, 20.533], [7.385, 1.896, 20.511], [3.538, 5.742, 20.511], [0.608, 4.78, 21.788], [4.454, 0.933, 21.788], [3.537, 3.785, 23.045], [7.384, -0.061, 23.045], [6.415, 2.838, 23.102], [2.569, 6.684, 23.102], [1.564, 1.822, 22.957], [5.41, 5.668, 22.957]]}, "structure_relaxed_in_r2scan": {"lattice_angstrom": [[7.693, 0.0, 0.0], [0.0, 7.693, 0.0], [-0.688, 2.037, 38.318]], "species": ["Ti", "Ti", "Sb", "Sb", "Ti", "Ti", "Ti", "Ti", "Ti", "Ti", "Si", "Si", "Si", "Si", "Ti", "Ti", "Si", "Si", "Si", "Si", "Si", "Si", "Si", "Si", "Si", "Si", "Si", "Si", "Si", "Si", "Si", "Si", "Si", "Si", "Si", "Si", "Si", "Si", "Si", "Si", "Si", "Si", "Si", "Si", "Si", "Si", "Si", "Si", "Si", "Si", "Si", "Si", "Si", "Si", "Si", "Si", "Si", "Si", "Si", "Si", "Si", "Si", "Si", "Si", "Si", "Si", "Si", "Si", "Si", "Si", "Si", "Si", "Si", "Si", "Si", "Si", "Si", "Si", "Si", "Si", "Ti", "Ti", "Si", "Si", "Si", "Si", "Ti", "Ti", "Ti", "Ti", "Ti", "Ti", "Sb", "Sb", "Ti", "Ti", "Ti", "Ti", "Sb", "Sb", "Ti", "Ti", "Ti", "Ti", "Sb", "Sb", "Ti", "Ti", "Ti", "Ti", "Ti", "Ti", "Ti", "Ti", "Sb", "Sb", "Ti", "Ti"], "cartesian_positions_angstrom": [[1.276, 2.836, -13.986], [5.123, 6.683, -13.986], [6.956, 4.676, -12.947], [3.11, 0.83, -12.947], [2.291, 5.759, -12.716], [6.138, 1.913, -12.716], [4.166, 3.754, -12.556], [0.32, 7.6, -12.556], [5.381, 6.869, -11.3], [1.535, 3.023, -11.3], [4.207, 1.821, -10.622], [0.36, 5.667, -10.622], [3.568, 5.192, -10.479], [7.414, 1.345, -10.478], [6.066, 3.803, -10.329], [2.219, 7.649, -10.329], [5.61, 5.879, -8.943], [1.764, 2.033, -8.943], [1.914, 5.668, -8.802], [5.76, 1.821, -8.802], [5.79, 3.902, -7.556], [1.944, 0.056, -7.556], [5.737, 7.658, -7.407], [1.891, 3.811, -7.407], [3.878, 3.845, -6.145], [3.804, 0.008, -6.101], [-0.042, 3.854, -6.101], [0.032, -0.001, -6.145], [3.846, 5.77, -4.76], [3.846, 1.923, -4.76], [0.0, 5.77, -4.76], [0.0, 1.923, -4.76], [5.77, 1.923, -3.4], [5.77, 5.77, -3.4], [1.923, 1.923, -3.4], [1.923, 5.77, -3.4], [5.77, 3.846, -2.04], [5.77, 7.693, -2.04], [1.923, 3.846, -2.04], [1.923, 7.693, -2.04], [0.0, 0.0, -0.68], [0.0, 3.846, -0.68], [3.846, 0.0, -0.68], [3.846, 3.846, -0.68], [0.0, 1.923, 0.68], [0.0, 5.77, 0.68], [3.846, 1.923, 0.68], [3.846, 5.77, 0.68], [1.923, 5.77, 2.04], [1.923, 1.923, 2.04], [5.77, 5.77, 2.04], [5.77, 1.923, 2.04], [1.923, 7.693, 3.4], [1.923, 3.846, 3.4], [5.77, 7.693, 3.4], [5.77, 3.846, 3.4], [3.846, 3.846, 4.76], [3.846, 0.0, 4.76], [0.0, 3.846, 4.76], [0.0, 0.0, 4.76], [3.847, 5.771, 6.117], [3.852, 1.915, 6.13], [7.697, 5.761, 6.131], [7.693, 1.925, 6.117], [5.783, 1.92, 7.493], [1.916, 1.895, 7.482], [5.762, 5.741, 7.483], [1.937, 5.767, 7.492], [5.814, 7.667, 8.82], [1.968, 3.821, 8.819], [1.891, 7.679, 8.881], [5.737, 3.832, 8.882], [3.883, 0.018, 10.132], [0.037, 3.864, 10.132], [3.822, 3.765, 10.281], [7.669, 7.612, 10.281], [3.871, 5.845, 11.518], [0.025, 1.999, 11.518], [4.001, 1.79, 11.672], [0.155, 5.636, 11.672], [3.579, 3.866, 13.056], [7.426, 0.019, 13.056], [2.229, 6.315, 13.203], [6.076, 2.468, 13.203], [5.439, 5.845, 13.331], [1.592, 1.998, 13.331], [4.274, 0.781, 14.019], [0.428, 4.627, 14.019], [5.491, 3.898, 15.281], [1.645, 0.052, 15.281], [7.36, 1.884, 15.432], [3.514, 5.73, 15.432], [6.55, 6.807, 15.665], [2.704, 2.96, 15.665], [4.529, 0.949, 16.702], [0.682, 4.795, 16.702], [3.561, 3.976, 18.089], [7.407, 0.129, 18.089], [6.401, 2.943, 17.952], [2.555, 6.789, 17.952], [1.558, 1.984, 18.016], [5.404, 5.83, 18.016], [0.675, 4.84, 19.275], [4.522, 0.994, 19.275], [2.562, 2.896, 20.518], [6.408, 6.742, 20.518], [1.565, 0.04, 20.533], [5.412, 3.886, 20.533], [7.401, 1.907, 20.504], [3.554, 5.754, 20.504], [0.606, 4.803, 21.764], [4.452, 0.957, 21.764], [3.564, 3.823, 23.017], [7.41, -0.024, 23.017], [6.414, 2.864, 23.087], [2.567, 6.71, 23.087], [1.563, 1.83, 22.953], [5.409, 5.676, 22.953]]}}], "notes_on_the_results": {"notes": ["in 1 of its 2 cells the two crystals have mixed, so the interface isn't abrupt: the barrier there is that of the mixed layer found, and not of the contact's own crystal and face, and the interface energy includes the heat of that reaction, as far as this thin cell and short search let it go", "the search could add or remove atoms at the chemical potentials given, as if from a reservoir, and the interface energy includes what that gained; had the two crystals been their only source, with pure elements left over, the same cells would give 0.48 J/m², or less if those elements reacted in turn"]}, "run_times": ["structure search with the learned potential PET-MAD, 2 runs (117 to 118 atoms): 591 to 732 s each on 16 vCPUs (AMD EPYC).", "r²SCAN relaxation in our DFT code, 2 runs (117 to 118 atoms): 67 to 161 s each on 16 vCPUs (AMD EPYC).", "r²SCAN single point in our DFT code (117 atoms): 897 s on 16 vCPUs (AMD EPYC).", "r²SCAN single point in our DFT code (118 atoms): 148 s on 16 vCPUs (Intel Xeon)."]}